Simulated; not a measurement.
{"formula": "LaAu8Ga4", "space_group": "I4/mmm", "property": "electric field gradients and quadrupole couplings", "method": {"name": "r²SCAN", "program": "dft", "known_error": "These runs use's own PAW data, which differ from the ground state's."}, "notes": ["The gradients are for atoms at rest. Vzz is the tensor's principal value of largest size. A coupling is the size of eQVzz/h, for the isotope's tabulated quadrupole moment Q (Stone, IAEA, INDC(NDS)-0833, 2021). A site's number counts its element's sites in the structure's order.", "Spin–orbit coupling is left out, which can move the gradients at and beside Au. In our tests it moved some heavy elements' by next to nothing, and Bi's in Bi₂Se₃ by over half."], "caution": "Some of these results are doubtful; see the notes after them.", "structure": {"cell": {"a": 9.346, "c": 5.419}, "sites": [["La", "2a", 0, 0, 0], ["Au", "8i", 0.3389, 0, 0], ["Au", "8j", 0.2831, 0.5, 0], ["Ga", "8f", 0.25, 0.25, 0.25]], "relaxed_in": "r²SCAN", "starting_structure": "a calculated one from the Alexandria database"}, "values": {"sites": {"La": {"Vzz_1e21_V_per_m2": 1.97, "asymmetry": 0.0, "isotope": "139La", "quadrupole_coupling_size_MHz": 9.8, "highest_NQR_line_MHz": 2.1}, "Au1": {"Vzz_1e21_V_per_m2": 3.47, "asymmetry": 0.74, "Vzz_axis": "at right angles to c (towards a neighbouring Au)", "isotope": "197Au", "quadrupole_coupling_size_MHz": 45.9, "highest_NQR_line_MHz": 25.0}, "Au2": {"Vzz_1e21_V_per_m2": -3.23, "asymmetry": 0.72, "Vzz_axis": "at right angles to c", "isotope": "197Au", "quadrupole_coupling_size_MHz": 42.8, "highest_NQR_line_MHz": 23.2}, "Ga": {"Vzz_1e21_V_per_m2": -2.69, "asymmetry": 0.31, "isotope": "69Ga", "quadrupole_coupling_size_MHz": 11.1, "highest_NQR_line_MHz": 5.64}}}, "ground_state": {"method": "r²SCAN", "program": "dft", "energy_above_hull_meV_per_atom": 60, "magnetic_order": "none"}, "notes_on_the_results": {"notes": ["At Au1, a coarser mesh of k-points changes the gradient by 10%.", "At Au2, a coarser mesh of k-points changes the gradient by 8%.", "By Löwdin's projections in the DFT code, Au1's d orbitals hold 9.69 electrons, and dxy + dx²−y² − (dxz + dyz)/2 − dz² is −0.02, with z along the axis of Vzz; Au2's d orbitals hold 9.65 electrons, and dxy + dx²−y² − (dxz + dyz)/2 − dz² is +0.06, with z along the axis of Vzz. These counts move charge from anions to cations, so they compare only between sites with like neighbours, and to about 0.03 electron. A positive imbalance makes Vzz more positive, but uneven p orbitals, which aren't counted, often outweigh it.", "The gradient at Au1 and Au2 is less sure than the known error says. Those of linear gold(I) were 11 to 38% too small, and those of square-planar gold(III) up to 1.9 mm/s off, most of all where the measured one is near zero.", "At La and Ga, a coarser mesh of k-points may change the gradient by up to a quarter, or by 0.04 × 10²¹ V/m² where it is small."]}, "run_times": {"this_property": ["r²SCAN single point with electric field gradients (13 atoms, 768 k-points): 39 s on 4 vCPUs (Intel Xeon).", "r²SCAN single point with electric field gradients on a coarser k-mesh as a check (13 atoms, 360 k-points): 45 s on 4 vCPUs (Intel Xeon).", "r²SCAN single point (13 atoms, 360 k-points): 31 s on 4 vCPUs (Intel Xeon).", "Together these used 7.7 vCPU-minutes."]}}